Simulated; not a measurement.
{"formula": "MnMo2F12", "space_group": "P-1", "property": "surface energy and band edges", "of": {"face": "(0 1 6)", "termination": "2 F (out of MnMo2F12), with MoF4 (out of MnMo2F12) at 1.39 Å, MnMoF8 (out of MnMo2F12) at 2.83 Å, MnMo2F10 (out of MnMo2F12) at 4.28 Å and MnMo2F12 at 5.71 Å beneath it as cut"}, "method": {"name": "r²SCAN+U+rVV10 (U = 1.7 eV on Mn and 2.7 eV on Mo) on a slab", "program": "dft"}, "notes": ["The cut isn't flat, but goes round some atoms.", "The cut breaks 1.4 Mn–F (2.08 Å) bonds per nm², for the two new faces together.", "In the slab, the orbitals that have a U started from the crystal's own filling. The free atoms were slightly shaken. The outer ions' other fillings weren't searched, and one may lie lower.", "The slab is bare and stoichiometric. A learned potential (PET-OMat) chose its cut and starting positions, from which r²SCAN+U+rVV10 relaxed it.", "The remaining notes are on the crystal's structure and ground state.", "r²SCAN+U+rVV10 can choose the wrong magnetic order, or give one to a crystal that really has none."], "caution": "Some of these results are doubtful; see the notes after them.", "values": {"surface_energy_J_per_m2": null, "ionisation_energy_eV": null, "electron_affinity_eV": null}, "structure": {"cell": {"a": 5.006, "b": 5.494, "c": 8.649, "alpha": 73.32, "beta": 88.65, "gamma": 62.78}, "sites": [["Mn", "1a", 0, 0, 0], ["Mo", "2i", 0.2644, 0.5194, 0.7266], ["F", "2i", -0.004, 0.2519, 0.1397], ["F", "2i", 0.0818, 0.2653, 0.7956], ["F", "2i", 0.0311, 0.2779, 0.4456], ["F", "2i", 0.4559, 0.7269, 0.3755], ["F", "2i", 0.4767, 0.7188, 0.7161], ["F", "2i", 0.4706, 0.736, 0.0685]], "relaxed_in": "r²SCAN+U+rVV10 (U = 1.7 eV on Mn and 2.7 eV on Mo)", "starting_structure": "a calculated one from the Open Quantum Materials Database", "slab": {"atoms": 120, "thickness_A": 11.5, "surface_cell": {"a": 5.01, "b": 27.87, "gamma": 90.3}}}, "ground_state": {"method": "r²SCAN+U+rVV10", "program": "dft", "energy_above_hull_meV_per_atom": 4, "magnetic_order": "antiferromagnetic", "kind_of_order_is_decided_in_this_method": false}, "notes_on_the_results": {"notes": ["The slab, or the cell that it's set against, may not have kept the crystal's state of spins and orbitals. So its figures are unreliable, and none is given as a value.", "The remaining notes are on the crystal's structure and ground state.", "The magnetic order is undecided, since the lowest states are too close to rank with confidence.", "The gap in r²SCAN+U+rVV10 may be too narrow, but a U on Mo or W can also open a gap in a crystal that is really a metal."], "on_the_method": {"known_error": "None applies, since it gives no value."}}, "run_times": {"this_property": ["The learned potential PET-OMat, first guess at the structure, which DFT may not use (30 atoms): 10 s on 4 vCPUs (AMD EPYC).", "The learned potential PET-OMat, screening and relaxations of candidate slabs, 5 runs: from 10 s (at most 96 atoms) to 11 min (at most 96 atoms, 11 faces) on 16 vCPUs, summing to 27 min.", "r²SCAN+U+rVV10 relaxation in a fixed cell, 8 runs (spin-polarised): from 74 s (30 atoms, 36 k-points, 7 steps) to 22 min (120 atoms, 4 k-points, cell with vacuum, 9 steps) on 16 vCPUs, summing to 52 min.", "r²SCAN+U+rVV10 single point, 10 runs (spin-polarised): from 20 s (30 atoms, 36 k-points) to 3.6 min (90 atoms, 12 k-points, cell with vacuum) on 16 vCPUs, summing to 16 min.", "r²SCAN+U+rVV10 single point with band energies, 3 runs (spin-polarised): from 16 s (30 atoms, 24 k-points, bands at 1 k-point) to 22 min (150 atoms, 8 k-points, bands at 22 k-points, cell with vacuum) on 16 vCPUs (Intel Xeon), summing to 30 min.", "HSE06 single point with band energies (30 atoms, 24 k-points, bands at 4 k-points, spin-polarised): 81 s on 16 vCPUs (AMD EPYC).", "HSE06 single point (60 atoms, 6 k-points, spin-polarised, cell with vacuum): 89 min on 16 vCPUs (Intel Xeon).", "HSE06 single point (90 atoms, 3 k-points, spin-polarised, cell with vacuum): 62 min on 32 vCPUs (AMD EPYC).", "Together these used 91 vCPU-hours.", "These runs were for 3 cuts of its faces together."]}}